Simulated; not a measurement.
{"formula": "C3H10Cl2N2", "space_group": "P2_1/c", "property": "spin–orbit splittings at the band edges", "method": {"name": "r²SCAN with spin–orbit coupling", "program": "dft", "known_error": "In our tests on 11 semiconductors with no atom heavier than tellurium, r²SCAN's split-off energies were typically 5% under the measured ones (in Carrier and Wei, arXiv:cond-mat/0403409), while its gaps are usually too narrow, and its spin splittings have had only one test against measurement (Sakano et al., arXiv:1205.3005)."}, "notes": ["The bands, and so the gap, were made self-consistent with spin–orbit coupling, with no atom moved.", "The crystal has an inversion, which with time reversal keeps every level twofold, so no band's spins are split.", "Coordinates of k are in the reciprocal axes of the conventional cell.", "The remaining notes are on the crystal's structure and ground state.", "In a crystal of molecules, the gap in r²SCAN+rVV10 was typically 35 to 45% narrower than by G₀W₀ in our tests."], "structure": {"cell": {"a": 6.996, "b": 10.44, "c": 10.989, "beta": 128.15}, "sites": [["C", "4e", 0.0853, 0.2414, 0.189], ["C", "4e", 0.1906, 0.0904, 0.3978], ["C", "4e", 0.2839, 0.1788, 0.9524], ["H", "4e", 0.0598, 0.1559, 0.1235], ["H", "4e", 0.0865, 0.7278, 0.8393], ["H", "4e", 0.1054, 0.1563, 0.9194], ["H", "4e", 0.1678, 0.1813, 0.6693], ["H", "4e", 0.2081, 0.0115, 0.3404], ["H", "4e", 0.315, 0.0814, 0.5234], ["H", "4e", 0.3537, 0.0984, 0.9274], ["H", "4e", 0.4123, 0.2062, 0.0735], ["H", "4e", 0.4438, 0.7387, 0.618], ["H", "4e", 0.4726, 0.1091, 0.3319], ["N", "4e", 0.2599, 0.2897, 0.8579], ["N", "4e", 0.5008, 0.1802, 0.4065], ["Cl", "4e", 0.1126, 0.5954, 0.1688], ["Cl", "4e", 0.3488, 0.5677, 0.6849]], "relaxed_in": "r²SCAN+rVV10", "starting_structure": "a measured one from the Crystallography Open Database"}, "values": {"r²SCAN_gap_without_the_coupling_eV": 5.34, "r²SCAN_gap_with_the_coupling_eV": 5.33, "valence_top_at": "zone-boundary point k = (0.5, 0, 0)", "conduction_bottom_at": "near k = (0.46, 0, −0.25)", "valence_spin_splitting_meV": 0, "valence_spin_splitting_coefficient_α_eV_Å": 0, "conduction_spin_splitting_meV": 0, "conduction_spin_splitting_coefficient_α_eV_Å": 0}, "ground_state": {"method": "r²SCAN+rVV10", "program": "dft", "energy_above_hull_meV_per_atom": 298, "magnetic_order": "none"}, "notes_on_the_results": {"notes": ["Without the coupling, neither edge is a threefold level that lies clear of the other bands, so no split-off energy is given."]}, "run_times": {"this_property": ["r²SCAN single point, 2 runs (68 atoms): 9 s (16 k-points) and 22 s (72 k-points) on 16 vCPUs (Intel Xeon).", "r²SCAN single point with band energies, 2 runs (68 atoms, 16 k-points): 14 s (bands at 26 k-points) and 35 s (bands at 70 k-points) on 16 vCPUs (Intel Xeon).", "r²SCAN+SOC single point with band energies (68 atoms, 16 k-points, with a search for the band edges over many further k-points): 36 s on 16 vCPUs (Intel Xeon).", "Together these used 31 vCPU-minutes."]}}